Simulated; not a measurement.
{"formula": "Mg2FeMoO6", "space_group": "P1", "property": "relaxed structure and formation energy", "method": {"name": "r²SCAN+U (U = 2.5 eV on Fe and 2.7 eV on Mo)", "program": "dft", "known_error": "On oxides and halides with a U in our tests, it missed measured formation enthalpies by 0.03 eV per atom and volumes by 1% on average. Its competing phases and elements may have used any of our builds. Put on one zero, their energies agreed within 0.13 meV per atom in nine of ten, but about one magnetic run in fifty ended in another state."}, "notes": ["A learned potential took the relaxation's first steps, and DFT finished it. No distortion of lower symmetry was looked for, except any that an order of spins or orbitals brings, so the crystal may be unstable against one.", "The hull is built from a list of measured and predicted phases of these elements, in the same method. Most of those were relaxed by a learned potential and then loosely by DFT, which in a few left the potential's cell as it was.", "The energies of the metals with a U, and of O₂, F₂ and Cl₂, each have a shift that is fitted to measured formation enthalpies.", "A label such as Mg1 counts that element's sites, in the structure's order.", "The formation energy is relative to hcp Mg, Fe's fitted energy, Mo's fitted energy and O₂'s fitted energy.", "Our list of phases has no other structure of this formula, so none was compared.", "Its gap is called direct or indirect in the zone of the magnetic cell, which is twice as large as the crystal's primitive cell and folds its bands.", "In our tests on oxides, the gap in r²SCAN with a U missed measured ones by 0.5 eV on average, and was about as often too wide as too narrow.", "r²SCAN+U can choose the wrong magnetic order, or give one to a crystal that really has none."], "caution": "Some of these results are doubtful; see the notes after them.", "values": {"formation_energy_eV_per_atom": -2.299, "energy_above_hull_meV_per_atom": 77, "band_gap_eV": 0.97, "gap_is_direct": false, "least_direct_gap_eV": 1.03, "density_g_per_cm3": 4.62, "volume_Å3_per_atom": 10.64, "magnetic_order": "antiferromagnetic", "kind_of_order_is_decided_in_this_method": true, "net_moment_μB_per_formula_unit": 0.0, "dimensions_of_bonding": 3, "is_polar": true, "nearest_neighbours_Å": {"Mo–O": 1.85, "Fe–O": 1.96, "Mg–O": 2.0}, "neighbours": {"Mg1 and Mg2": "6 O at 2.00 to 2.21 Å [MgO₆ octahedron, uneven bonds, angles 75 to 106°]", "Fe": "6 O at 1.96 to 2.36 Å [FeO₆ octahedron, uneven bonds, angles 77 to 106°]", "Mo": "6 O at 1.85 to 2.04 Å [MoO₆ octahedron, uneven bonds, angles 79 to 101°]", "O1, O2 and O5": "2 Mg at 2.00 to 2.19 Å, 1 Mo at 1.86 to 2.01 Å and 1 Fe at 2.04 to 2.22 Å", "O3": "1 Fe at 1.96 Å, 2 Mg at 2.00 and 2.13 Å and 1 Mo at 2.04 Å", "O4 and O6": "1 Mo at 1.85 to 1.86 Å, 2 Mg at 2.06 to 2.21 Å and 1 Fe at 2.31 to 2.36 Å"}, "shortest_distances_of_other_pairs_Å": {"Mg–Mo": 2.83, "Mg–Fe": 3.01, "Fe–Mo": 3.64, "Mg–Mg": 3.7}, "lowest_mixture_of_other_formulas": [{"formula": "MgFe2O4", "space_group": "P4_122", "share_of_atoms": 0.35, "formation_energy_eV_per_atom": -2.111, "structure_is_from": "the Materials Project"}, {"formula": "MgMoO4", "space_group": "C2/m", "share_of_atoms": 0.3, "formation_energy_eV_per_atom": -2.399, "structure_is_from": "the Materials Project"}, {"formula": "MgO", "space_group": "Fm-3m", "share_of_atoms": 0.2, "formation_energy_eV_per_atom": -3.047, "structure_is_from": "the Materials Project"}, {"formula": "MoO2", "space_group": "P4_2/mnm", "share_of_atoms": 0.15, "formation_energy_eV_per_atom": -2.052, "structure_is_from": "the Materials Project"}], "energy_above_that_mixture_meV_per_atom": 77}, "structure": {"cell": {"a": 5.14, "b": 5.152, "c": 5.476, "alpha": 117.19, "beta": 90.99, "gamma": 119.63}, "sites": [["Mg", "1a", 0, 0, 0], ["Mg", "1a", 0.4955, 0.993, 0.4919], ["Fe", "1a", 0.7792, 0.5619, 0.3486], ["Mo", "1a", 0.294, 0.5882, 0.8791], ["O", "1a", 0.1017, 0.7772, 0.1697], ["O", "1a", 0.1915, 0.7581, 0.6842], ["O", "1a", 0.3918, 0.4867, 0.1756], ["O", "1a", 0.5571, 0.4829, 0.6935], ["O", "1a", 0.6753, 0.0599, 0.1626], ["O", "1a", 0.9267, 0.1368, 0.6966]], "relaxed_in": "r²SCAN+U (U = 2.5 eV on Fe and 2.7 eV on Mo)", "before_relaxation": {"source": "a calculated one from the Alexandria database", "space_group": "P1", "cell": {"a": 5.208, "b": 5.218, "c": 5.555, "alpha": 117.14, "beta": 90.94, "gamma": 119.61}, "sites": [["Mg", "1a", 0, 0, 0], ["Mg", "1a", 0.4973, 0.9967, 0.4956], ["Fe", "1a", 0.7829, 0.567, 0.3557], ["Mo", "1a", 0.2956, 0.5907, 0.8853], ["O", "1a", 0.1019, 0.7785, 0.1699], ["O", "1a", 0.1926, 0.7585, 0.684], ["O", "1a", 0.3909, 0.4859, 0.1743], ["O", "1a", 0.5581, 0.4837, 0.6921], ["O", "1a", 0.6773, 0.0618, 0.1638], ["O", "1a", 0.9263, 0.1342, 0.6943]]}}, "notes_on_the_results": {"notes": ["Through its 6 O, Mg1 shares a face with 1 Fe, edges with 3 Mo, and corners with 6 Mg (Mg–O–Mg 125 to 132°) and 3 Fe. Through its 6 O, Mg2 shares a face with 1 Mo, edges with 3 Fe, and corners with 6 Mg (Mg–O–Mg 125 to 132°) and 3 Mo. Through its 6 O, Fe shares a face with 1 Mg, edges with 3 Mg, and corners with 3 Mg and 6 Mo. Through its 6 O, Mo shares a face with 1 Mg, edges with 3 Mg, and corners with 3 Mg and 6 Fe.", "Occupations of the d shells' natural orbitals, out of 1 for each spin, with U = 2.5 eV on Fe and 2.7 eV on Mo: Fe, majority 1.00 × 2, 0.99, 0.98 × 2 and minority 0.95, 0.13, 0.09, 0.04 × 2; Mo, 0.42 × 2, 0.38, 0.36 × 2 in both spins.", "The electrons with a U may settle in several states, and this is the lowest that a search found in this cell."]}, "run_times": {"relaxation_and_ground_state": ["The learned potential PET-OMat, first guess at the structure, which DFT may not use (10 atoms): 8 s on 4 vCPUs (AMD EPYC).", "r²SCAN+U single point, 6 runs: from 14 s (20 atoms, 24 k-points, spin-polarised, light settings) to 44 s (10 atoms, 100 k-points, spin-polarised) on 4 vCPUs (AMD EPYC), summing to 2.6 min.", "r²SCAN+U single point, 15 runs (spin-polarised): from 14 s (10 atoms, 210 k-points, light settings) to 41 s (20 atoms, 196 k-points) on 16 vCPUs (AMD EPYC), summing to 5.6 min.", "r²SCAN+U search for the lowest filling of the orbitals, 2 runs (spin-polarised, light settings): 20 s (20 atoms, 12 k-points) and 77 s (10 atoms, 3×3×3 k-mesh) on 4 vCPUs (AMD EPYC).", "r²SCAN+U relaxation, 4 runs (10 atoms, spin-polarised): from 25 s (210 k-points, 2 steps) to 39 s (392 k-points, 2 steps) on 16 vCPUs (AMD EPYC), summing to 2.3 min.", "r²SCAN+U single point with band energies, 3 runs (20 atoms, 196 k-points, spin-polarised): from 29 s (bands at 15 k-points) to 97 s (bands at 306 k-points) on 16 vCPUs (AMD EPYC), summing to 2.8 min.", "Together these used 3.1 vCPU-hours."]}}